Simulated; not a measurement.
{"series": "Sb in place of Si at the grain boundaries of TiSi2 (C54)", "what_changes": "the boundary", "about": "These values are gathered from the members' own records, and the series may have further members that aren't given here. A pair of members is compared in the methods that have both. The methods disagree on it if two put it in opposite orders, each by more than any stated margin, and it's otherwise too close to tell if one is within that margin. Signs are counted likewise. A percentage is null where the mean size is within the margin. Agreement between methods doesn't show that they're right.", "quantities": [{"quantity": "segregation energy, in eV: the guest's lowest form at the boundary less its lowest in the bulk, so negative where it's bound", "methods_and_checks": ["r²SCAN relaxations, from a learned potential's search, with the other methods as single points on those structures, scaled to their own lattices. They're at 0 K, with one guest in a small periodic cell. A guest is kept to its named sort of site, in the bulk too, though it may prefer another. In our tests on 6 cases in conducting compounds, twice the area moved the lowest segregation energy by 0.03 eV on average (3% of the mean size, and at most 0.05 eV), and the change in the work of separation by 0.02 eV on average (2% of the mean size, and at most 0.03 eV). Harder searches on other potentials found a form over 0.05 eV lower, in the bulk or at the boundary, in 1 of 20 random cases, and on the faces in 1 of 20. The wider cells were of NiAl, RuAl and TiN, the searches were in those, ZrN and TaN, and neither had a silicide or an antisite. Too few measurements could be compared to pass or fail our segregation energies in conducting compounds. Against the only one, a loosely measured free energy in NiAl, r²SCAN bound the guest too strongly, by 438% of the measured size."], "members": [{"member": "(011) twin boundary", "r²SCAN": -0.13, "PBEsol": -0.14, "RPBE": -0.13}, {"member": "(101) twin boundary", "r²SCAN": 0.3, "PBEsol": 0.28, "RPBE": 0.25}, {"member": "(131) twin boundary", "r²SCAN": 0.01, "PBEsol": -0.02, "RPBE": -0.03}, {"member": "(113) twin boundary", "r²SCAN": -0.84, "PBEsol": -0.82, "RPBE": -0.82}], "agreement": {"margin": 0.05, "all methods": {"on_each_member's_sign": {"agree": 3, "disagree": 0, "too_close_to_tell": 1}, "on_each_pair's_order": {"agree": 6, "disagree": 0}}, "PBEsol against r²SCAN": {"on_each_member's_sign": {"agree": 3, "disagree": 0, "too_close_to_tell": 1}, "on_each_pair's_order": {"agree": 6, "disagree": 0}, "mean_difference": -0.01, "mean_absolute_difference_as_percent_of_the_mean_size": 6.2, "mean_absolute_difference_in_changes_between_members_as_percent_of_their_mean_size": 4.5}, "RPBE against r²SCAN": {"on_each_member's_sign": {"agree": 3, "disagree": 0, "too_close_to_tell": 1}, "on_each_pair's_order": {"agree": 6, "disagree": 0}, "mean_difference": -0.0175, "mean_absolute_difference_as_percent_of_the_mean_size": 8.6, "mean_absolute_difference_in_changes_between_members_as_percent_of_their_mean_size": 7.0}}}, {"quantity": "change in the ideal work of separation, in eV for each guest, when the boundary is parted into two free faces, with the guest in its lowest form on or just under either face", "methods_and_checks": ["r²SCAN relaxations, from a learned potential's search, with the other methods as single points on those structures, scaled to their own lattices. They're at 0 K, with one guest in a small periodic cell. A guest is kept to its named sort of site, in the bulk too, though it may prefer another. In our tests on 6 cases in conducting compounds, twice the area moved the lowest segregation energy by 0.03 eV on average (3% of the mean size, and at most 0.05 eV), and the change in the work of separation by 0.02 eV on average (2% of the mean size, and at most 0.03 eV). Harder searches on other potentials found a form over 0.05 eV lower, in the bulk or at the boundary, in 1 of 20 random cases, and on the faces in 1 of 20. The wider cells were of NiAl, RuAl and TiN, the searches were in those, ZrN and TaN, and neither had a silicide or an antisite. Too few measurements could be compared to pass or fail our changes to cohesion in conducting compounds. r²SCAN had the right sign for 0 of 2 guests that mechanical tests find to strengthen NiAl's boundaries, or for 2 of 2 with the guest left where the cut finds it. No other compound was checked."], "members": [{"member": "(011) twin boundary", "r²SCAN": -1.78, "PBEsol": -1.89, "RPBE": -1.76}, {"member": "(101) twin boundary", "note": "The host's moves on the faces count from a stored cell, which moves by up to 0.6 Å with no guest. In r²SCAN, on the faces, the cell without the guest is magnetic, which may be an artefact.", "r²SCAN": -2.08, "PBEsol": -1.92, "RPBE": -1.97}, {"member": "(131) twin boundary", "r²SCAN": -1.74, "PBEsol": -1.55, "RPBE": -1.63}, {"member": "(113) twin boundary", "note": "A form that counts on the faces moves three or more of the host's atoms by over 0.6 Å in this narrow cell, so its energy may depend on the coverage. So its faces are metastable, and the value of a guest that disturbs them is unsure by up to about 0.5 eV. ", "r²SCAN": -1.41, "PBEsol": -1.16, "RPBE": -1.23}], "agreement": {"margin": 0.05, "all methods": {"on_each_member's_sign": {"agree": 4, "disagree": 0}, "on_each_pair's_order": {"agree": 4, "disagree": 0, "too_close_to_tell": 2}}, "PBEsol against r²SCAN": {"on_each_member's_sign": {"agree": 4, "disagree": 0}, "on_each_pair's_order": {"agree": 4, "disagree": 0, "too_close_to_tell": 2}, "mean_difference": 0.123, "mean_absolute_difference_as_percent_of_the_mean_size": 10.1, "mean_absolute_difference_in_changes_between_members_as_percent_of_their_mean_size": 54.1}, "RPBE against r²SCAN": {"on_each_member's_sign": {"agree": 4, "disagree": 0}, "on_each_pair's_order": {"agree": 5, "disagree": 0, "too_close_to_tell": 1}, "mean_difference": 0.105, "mean_absolute_difference_as_percent_of_the_mean_size": 6.0, "mean_absolute_difference_in_changes_between_members_as_percent_of_their_mean_size": 23.4}}}]}